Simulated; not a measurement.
{"formula": "Ba2VH6", "space_group": "Fm-3m", "property": "magnetic ordering temperature, exchange couplings and magnons", "method": {"name": "r²SCAN fit to collinear orders' energies, with a classical Monte Carlo", "program": "The DFT code and UppASD 6.0.2", "known_error": "On insulators in our tests, it came within a quarter of the measured ordering temperature for 8 of 17, and was mostly too high."}, "notes": ["The couplings are from the energies of collinear orders, with the relaxed crystal held. 10 runs were made, in cells of up to 36 atoms. The k-meshes have 16 to 36 points.", "The Curie–Weiss temperature is much rougher than an ordering temperature, and can have the wrong sign where couplings compete.", "A coupling's neighbours are the number of such pairs that an atom of its first site has, on average.", "With the same couplings, quantum spins S would have mean-field and Curie–Weiss temperatures (S + 1)/S times as large as these classical ones.", "The remaining notes are on the crystal's structure and ground state.", "r²SCAN can choose the wrong magnetic order, or give one to a crystal that really has none."], "caution": "Some of these results are doubtful; see the notes after them.", "structure": {"cell": {"a": 8.101}, "sites": [["Ba", "8c", 0.25, 0.25, 0.25], ["V", "4a", 0, 0, 0], ["H", "24e", 0.2277, 0, 0]], "relaxed_in": "r²SCAN", "starting_structure": "a calculated one, made by putting other elements into a structure from the Materials Project or the Crystallography Open Database and relaxing it with the learned potential PET-OMat"}, "values": {"neel_temperature_K": null, "mean_field_temperature_K": 23, "curie_weiss_temperature_K": -70, "model_keeps_the_order": true, "magnon_bandwidth_meV": 8.1, "fastest_magnon_speed_km_per_s": 5.0, "mean_spins_with_what_they_induce_μB": {"V": 3.0}, "chief_couplings": [{"pair": "V–V", "distance_Å": 5.73, "neighbours": 12, "spins": "67% opposed", "J_meV": -1.51}]}, "ground_state": {"method": "r²SCAN", "program": "dft", "energy_above_hull_meV_per_atom": 0, "magnetic_order": "antiferromagnetic"}, "notes_on_the_results": {"notes": ["They are fitted to E = −Σ J e·e over pairs of unit vectors, so a positive J favours parallel spins. There are 2 couplings, out to 8.1 Å, which take in those of longer bonds. Of the couplings, 1 is too small to tell from none, and taken as none. The fit misses the energies by 0.26 meV per spin, where those energies span 12 meV per spin. So large a misfit could hide weak couplings that matter, so the results are rough.", "All of one atom's couplings add up to: V +6.06 meV. In such a sum each counts as positive where it favours this order. In the model, parallel spins lie 12 meV per spin above this order, with the structure held.", "In the model this order is stable against every small turn, so no spiral, canting or other order lies lower.", "In a classical Monte Carlo (UppASD) it orders at 7.7 K, against 23 K in mean field. In two directions or three the order has next to no stiffness against a slow twist, since its couplings are weak there, or cancel. The Monte Carlo's figure then rests on what little holds the order together, and on the shape of the sample that was simulated, so it isn't given as a value. Whether and where the real crystal orders would also depend on quantum fluctuations and on the anisotropy, which is left out.", "The magnons are from linear spin-wave theory without anisotropy. The long waves' speed in the slowest direction couldn't be settled.", "The remaining notes are on the crystal's structure and ground state.", "Without a U, the gap in r²SCAN of a compound with moments on an open d shell can be several times too narrow."]}, "run_times": {"this_property": ["r²SCAN single point, 8 runs (spin-polarised): from 12 s (18 atoms, 36 k-points) to 51 s (36 atoms, 16 k-points) on 4 vCPUs (Intel Xeon), summing to 3.5 min.", "r²SCAN single point, 2 runs (36 atoms, 16 k-points, spin-polarised): 5 to 8 s each on 16 vCPUs.", "UppASD, classical Heisenberg Monte Carlo temperature scan with the model's ground state and spin waves (2 spins and 12 couplings per cell, supercells of some thousands of spins): 26 s on 16 vCPUs (AMD EPYC).", "Together these used 24 vCPU-minutes."]}}